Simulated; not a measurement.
{"material": "amorphous SiO₂/largely crystalline HfO₂ with an oxide layer of 75% Zr and 25% Pm", "family": "dipole layers between amorphous silica and largely crystalline hafnia", "design": {"dopant": "Zr", "codopant": "Pm", "share": 25}, "added_cations_1e14_per_cm2": {"Pm": 1.81, "Zr": 5.44}, "method": "Learned potentials made this structure. NEP89 quenched the two films, and PET-MAD relaxed them, and then, with every mass set to 25 u, melted the middle of the stack at 5000 K, held it at 3200 K for 4.5 ps, cooled it to 1400 K in 9 ps and then to 100 K, and relaxed it. r²SCAN in our DFT code at 500 eV (PAW, Γ point, dipole correction) then relaxed it for up to 12 steps, towards 0.12 eV/Å. Atoms tagged 0 stayed where the potentials put them, and those tagged 2 moved as one body. The undoped stacks' and crystalline oxides' values were calculated beforehand in our DFT code, with the same PAW files. A threshold shift is the vacuum step of a blank, which is the same stack with a layer of HfO₂, less this stack's. The learned potential is poor for open 4f shells, so it melted La in place of Pm, and only the DFT relaxation tells the two apart. There Pm is trivalent, with its 4f electrons held in the core, so their levels are left out of the gap.", "check_against_measurements": "This method missed its check: for six elements, differences between mean shifts were 0.32 V off, where 0.25 was allowed and predicting no change gives 0.44. That supports a large change's direction, and not its size. The other quantities are unchecked. No measured shift was compared for Pm. No measured shift was compared for Zr.", "limits": "There is no silicon channel, gate metal or fixed charge, and the layer was put at the interface by hand. The potentials have no explicit long-range electrostatics. PET-MAD's energies favour large dipoles more than r²SCAN's do, so it probably exaggerates differences between layers. The slab's free faces can set its gap. The melt's height is fixed by an assumed volume for each oxide, which the added thickness mostly repeats.", "note": "This is one small glass. Its step scatters from glass to glass by 0.6 to 1.2 V, depending on the layer, so only the mean of many is a prediction. A state's shares are as our DFT code divides it among the atoms, and another division would give other shares.", "caution": "Some of these results are doubtful; see the notes after them.", "zero_of_the_shifts": "The blank only adds HfO₂ to HfO₂, which should shift nothing, yet its vacuum step lies 0.26 ± 0.05 V from that of the stack with no layer, for an unknown cause. So the zero of these shifts is unsure by about that much, and those from the blank were mostly more negative than the measured ones. This layer's mean shift is negative from the blank and positive from the stack with no layer, so the calculation doesn't show which way it moves a threshold.", "threshold_shift_of_all_cells_V": {"mean": -0.224, "standard_error": 0.069, "cells": 126, "mean_from_the_stack_with_no_layer": 0.037}, "r2SCAN": {"vacuum_step_hafnia_less_silica_eV": -2.564, "slab_gap_eV": 3.712, "highest_filled_state_shares": {"Si": 0.03, "O": 0.95, "Hf": 0.0, "Zr": 0.0, "Pm": 0.01}, "lowest_empty_state_shares": {"Si": 0.0, "O": 0.39, "Hf": 0.6, "Zr": 0.0, "Pm": 0.0}, "threshold_shift_V": 0.964, "largest_force_left_eV_per_angstrom": 0.07, "dopants": {"Pm": {"effective_coordination_number": 4.94, "oxygen_bond_angstrom": 2.362, "share_of_its_oxygens_on_Si": 0.18, "share_of_its_oxygens_on_Hf": 0.45}, "Zr": {"effective_coordination_number": 5.32, "oxygen_bond_angstrom": 2.081, "share_of_its_oxygens_on_Si": 0.23, "share_of_its_oxygens_on_Hf": 0.58}}, "Si_O_Si_bridges": 43, "oxygens_on_one_Si": 10, "O_O_bonds": 0}, "structure_from_the_learned_potentials": {"cell_angstrom": [10.5, 10.5, 29.0], "elements": "Si Si Si Si O Si O O O O O O O O Si O Si O O O O Si Si O Si O Si Si O Si O Si O O Si O O Si Si O Si O O O Si O Si O O O O O O O O Si O O O Si O O O O O O Si O O O Si O O O O Hf Hf Hf O O Hf O Hf O Hf O O Hf O O Hf Hf O O Hf Hf O O Hf Hf O O O O Hf O O Hf O Hf O O Hf O O O O O O O Hf O O O O Hf Hf O O O O O Hf Hf O O O O O O O O Hf Hf Zr O O O O O Zr O O Zr O O O O Zr Zr Pm O O Zr Pm O O", "tags": "10110101010010101001100110010000001010010001110011011111001011010101111012222222211112211112212111111122111221212121221211121121221112221212222211111111111111111111111", "positions_angstrom": [[5.602, 1.088, 10.977], [0.029, 0.477, 6.225], [3.071, 1.319, 12.587], [1.34, 1.103, 9.883], [0.359, 4.674, 5.585], [9.921, 3.478, 10.774], [9.82, 3.483, 7.608], [9.567, 3.589, 12.349], [0.684, 6.24, 7.795], [7.024, 0.608, 11.594], [0.181, 1.954, 5.573], [3.672, 9.9, 7.877], [10.257, 7.317, 10.165], [10.15, 7.222, 5.596], [4.685, 3.825, 9.54], [7.643, 7.976, 5.674], [10.328, 6.015, 9.19], [6.54, 6.491, 7.472], [8.519, 3.264, 5.305], [5.248, 0.06, 9.788], [9.036, 7.284, 15.228], [5.299, 6.483, 8.484], [2.772, 0.63, 7.275], [4.776, 5.92, 15.316], [8.47, 10.36, 11.429], [7.267, 3.893, 7.527], [9.726, 9.904, 8.746], [2.938, 5.176, 11.559], [4.418, 3.445, 7.976], [9.18, 8.419, 6.101], [9.658, 9.838, 5.425], [4.358, 3.107, 6.406], [4.987, 6.878, 5.394], [2.139, 1.494, 8.503], [10.29, 6.597, 14.464], [1.559, 10.446, 6.433], [2.663, 6.726, 11.164], [0.732, 6.16, 6.165], [6.57, 6.749, 5.884], [5.137, 7.972, 9.128], [3.713, 6.039, 6.056], [9.44, 8.628, 7.72], [3.912, 6.239, 7.66], [4.63, 0.954, 12.287], [4.292, 9.35, 9.312], [3.286, 8.456, 13.223], [8.556, 4.02, 8.482], [9.779, 0.637, 7.669], [2.577, 4.508, 15.228], [10.057, 6.768, 12.854], [2.232, 6.563, 5.664], [0.226, 2.163, 10.314], [5.51, 5.253, 9.531], [8.778, 8.778, 11.882], [8.506, 3.319, 9.929], [10.138, 7.88, 11.692], [7.074, 5.351, 5.234], [8.817, 5.601, 8.805], [0.267, 4.741, 10.116], [9.993, 3.36, 5.996], [1.629, 4.655, 12.35], [5.453, 2.612, 10.351], [3.708, 4.437, 5.708], [0.645, 10.131, 9.564], [3.584, 1.677, 6.317], [1.026, 8.689, 11.974], [7.146, 3.866, 5.902], [4.217, 5.174, 12.543], [3.237, 9.115, 10.53], [8.57, 10.208, 9.804], [2.592, 8.241, 11.752], [5.812, 2.971, 5.672], [4.517, 7.812, 19.533], [0.827, 6.564, 23.713], [7.83, 6.563, 23.706], [4.33, 10.444, 22.236], [6.079, 2.609, 23.336], [7.83, 10.446, 22.237], [6.08, 4.08, 21.944], [9.582, 6.608, 21.751], [9.579, 2.609, 23.343], [9.438, 5.246, 18.208], [4.016, 9.354, 18.365], [1.577, 5.919, 17.717], [7.893, 9.424, 18.109], [6.081, 6.607, 21.75], [9.58, 4.08, 21.952], [4.53, 3.776, 17.726], [9.846, 2.755, 17.949], [6.311, 4.862, 18.121], [2.908, 9.53, 14.886], [7.83, 5.194, 22.233], [7.826, 3.757, 23.764], [0.843, 5.576, 20.066], [0.83, 5.196, 22.239], [8.016, 3.696, 18.016], [4.556, 2.579, 19.388], [4.31, 5.29, 20.179], [0.75, 4.139, 18.423], [2.63, 1.676, 19.633], [7.539, 1.705, 14.641], [7.639, 9.994, 16.214], [2.576, 1.36, 21.754], [2.578, 9.332, 21.952], [9.669, 1.51, 19.633], [0.831, 0.224, 20.006], [8.089, 4.151, 16.092], [0.828, 10.447, 22.239], [6.081, 1.357, 21.753], [5.964, 6.363, 19.531], [2.576, 6.611, 21.755], [7.882, 2.598, 19.805], [4.33, 5.195, 22.235], [9.682, 8.296, 18.652], [4.331, 6.561, 23.709], [10.309, 2.333, 14.68], [9.579, 9.331, 21.947], [4.33, 3.754, 23.762], [2.541, 3.243, 18.084], [6.08, 9.329, 21.946], [6.154, 1.303, 19.59], [4.268, 0.174, 20.108], [7.811, 5.702, 20.171], [0.829, 1.314, 23.714], [2.114, 8.357, 18.968], [9.536, 6.589, 19.629], [2.579, 2.608, 23.339], [7.835, 10.492, 19.976], [7.828, 9.005, 23.764], [0.826, 9.006, 23.764], [2.606, 0.348, 18.092], [3.971, 5.772, 17.826], [2.762, 6.504, 19.432], [2.578, 7.859, 23.34], [4.33, 9.004, 23.763], [0.83, 3.757, 23.766], [7.058, 7.565, 18.213], [7.83, 1.314, 23.713], [1.27, 7.111, 14.975], [4.329, 1.312, 23.708], [2.58, 4.081, 21.95], [9.579, 1.36, 21.757], [6.08, 7.857, 23.336], [9.578, 7.858, 23.337], [4.689, 4.234, 14.187], [6.617, 2.134, 17.692], [9.438, 0.621, 12.45], [3.134, 2.754, 13.363], [9.569, 0.227, 17.998], [1.103, 9.773, 16.03], [0.814, 9.653, 18.034], [4.546, 0.056, 15.399], [3.52, 8.342, 16.584], [8.503, 3.449, 14.165], [6.72, 4.488, 13.955], [0.857, 2.784, 19.967], [4.916, 2.946, 15.954], [5.876, 10.24, 18.136], [2.834, 6.346, 16.093], [6.181, 1.016, 15.959], [7.08, 6.251, 15.853], [3.287, 4.196, 10.294], [10.23, 4.961, 14.652], [1.232, 3.652, 13.97], [9.651, 0.151, 14.625], [2.21, 0.445, 13.656], [2.364, 1.184, 11.137]]}, "structure_after_r2SCAN": {"cell_angstrom": [10.5, 10.5, 29.0], "elements": "Si Si Si Si O Si O O O O O O O O Si O Si O O O O Si Si O Si O Si Si O Si O Si O O Si O O Si Si O Si O O O Si O Si O O O O O O O O Si O O O Si O O O O O O Si O O O Si O O O O Hf Hf Hf O O Hf O Hf O Hf O O Hf O O Hf Hf O O Hf Hf O O Hf Hf O O O O Hf O O Hf O Hf O O Hf O O O O O O O Hf O O O O Hf Hf O O O O O Hf Hf O O O O O O O O Hf Hf Zr O O O O O Zr O O Zr O O O O Zr Zr Pm O O Zr Pm O O", "tags": "10110101010010101001100110010000001010010001110011011111001011010101111012222222211112211112212111111122111221212121221211121121221112221212222211111111111111111111111", "positions_angstrom": [[5.709, 1.062, 10.888], [0.029, 0.477, 6.225], [3.176, 1.2, 12.449], [1.345, 1.042, 9.84], [0.359, 4.674, 5.585], [10.003, 3.447, 10.68], [9.82, 3.483, 7.608], [9.828, 3.491, 12.279], [0.684, 6.24, 7.795], [7.127, 0.652, 11.555], [0.181, 1.954, 5.573], [3.672, 9.9, 7.877], [10.247, 7.305, 10.154], [10.15, 7.222, 5.596], [4.718, 3.809, 9.517], [7.643, 7.976, 5.674], [10.332, 6.013, 9.171], [6.54, 6.491, 7.472], [8.519, 3.264, 5.305], [5.365, 0.037, 9.699], [9.161, 7.029, 15.24], [5.299, 6.483, 8.484], [2.772, 0.63, 7.275], [4.986, 5.651, 15.041], [8.556, 10.362, 11.426], [7.267, 3.893, 7.527], [9.726, 9.904, 8.746], [3.008, 5.166, 11.437], [4.418, 3.445, 7.976], [9.18, 8.419, 6.101], [9.658, 9.838, 5.425], [4.358, 3.107, 6.406], [4.987, 6.878, 5.394], [2.139, 1.494, 8.503], [10.39, 6.398, 14.392], [1.559, 10.446, 6.433], [2.751, 6.688, 10.93], [0.732, 6.16, 6.165], [6.57, 6.749, 5.884], [5.173, 7.969, 9.124], [3.713, 6.039, 6.056], [9.44, 8.628, 7.72], [3.912, 6.239, 7.66], [4.722, 0.822, 12.166], [4.349, 9.354, 9.266], [3.429, 8.268, 13.04], [8.556, 4.02, 8.482], [9.779, 0.637, 7.669], [2.732, 4.227, 15.017], [10.068, 6.688, 12.811], [2.232, 6.563, 5.664], [0.24, 2.119, 10.197], [5.516, 5.249, 9.529], [8.872, 8.794, 11.945], [8.534, 3.324, 9.938], [10.181, 7.829, 11.687], [7.074, 5.351, 5.234], [8.817, 5.601, 8.805], [0.313, 4.728, 10.054], [9.993, 3.36, 5.996], [1.719, 4.748, 12.291], [5.51, 2.602, 10.328], [3.708, 4.437, 5.708], [0.652, 10.075, 9.546], [3.584, 1.677, 6.317], [1.108, 8.584, 11.947], [7.146, 3.866, 5.902], [4.334, 5.143, 12.364], [3.277, 9.142, 10.468], [8.579, 10.154, 9.812], [2.662, 8.158, 11.604], [5.812, 2.971, 5.672], [4.814, 7.413, 19.155], [1.141, 6.097, 23.292], [8.145, 6.097, 23.285], [4.644, 9.978, 21.815], [6.394, 2.143, 22.915], [8.144, 9.98, 21.816], [6.394, 3.613, 21.522], [9.896, 6.142, 21.33], [9.893, 2.142, 22.922], [9.772, 4.881, 17.766], [4.325, 8.971, 18.002], [1.797, 5.594, 17.417], [8.2, 9.017, 17.673], [6.395, 6.141, 21.329], [9.895, 3.614, 21.531], [4.794, 3.402, 17.374], [10.034, 2.397, 17.607], [6.528, 4.573, 17.702], [3.087, 9.336, 14.671], [8.145, 4.728, 21.812], [8.14, 3.29, 23.342], [1.141, 5.092, 19.684], [1.144, 4.73, 21.818], [8.261, 3.444, 17.823], [4.806, 2.173, 19.049], [4.636, 4.868, 19.769], [1.042, 3.714, 17.976], [2.916, 1.27, 19.22], [7.752, 1.416, 14.391], [7.955, 9.75, 15.853], [2.891, 0.894, 21.332], [2.893, 8.866, 21.531], [9.947, 1.094, 19.218], [1.114, -0.211, 19.615], [8.246, 3.821, 15.873], [1.142, 9.98, 21.818], [6.396, 0.89, 21.332], [6.252, 5.996, 19.15], [2.89, 6.145, 21.334], [8.157, 2.162, 19.474], [4.644, 4.729, 21.814], [9.966, 7.899, 18.308], [4.646, 6.095, 23.288], [10.49, 2.151, 14.574], [9.893, 8.865, 21.526], [4.645, 3.288, 23.34], [2.822, 2.817, 17.684], [6.395, 8.863, 21.525], [6.433, 0.909, 19.196], [4.578, -0.254, 19.711], [8.144, 5.162, 19.689], [1.143, 0.848, 23.293], [2.416, 7.966, 18.668], [9.888, 6.159, 19.203], [2.894, 2.142, 22.918], [8.115, 10.053, 19.555], [8.142, 8.539, 23.343], [1.141, 8.54, 23.343], [2.899, -0.059, 17.706], [4.168, 5.381, 17.466], [3.04, 6.106, 19.066], [2.893, 7.393, 22.919], [4.644, 8.537, 23.342], [1.144, 3.29, 23.345], [7.301, 7.19, 17.806], [8.144, 0.848, 23.292], [1.4, 6.875, 14.818], [4.643, 0.846, 23.287], [2.894, 3.615, 21.529], [9.893, 0.894, 21.336], [6.394, 7.391, 22.915], [9.893, 7.392, 22.916], [4.868, 4.019, 13.867], [6.786, 1.904, 17.392], [9.585, 0.643, 12.353], [3.238, 2.692, 13.068], [9.875, -0.167, 17.603], [1.261, 9.507, 15.71], [1.1, 9.217, 17.696], [4.783, -0.241, 15.168], [3.711, 8.042, 16.27], [8.658, 3.159, 13.974], [6.903, 4.23, 13.693], [1.138, 2.353, 19.532], [5.133, 2.648, 15.579], [6.177, 9.9, 17.712], [3.031, 6.057, 15.773], [6.406, 0.723, 15.684], [7.246, 5.843, 15.592], [3.289, 4.113, 10.226], [10.361, 4.764, 14.529], [1.325, 3.499, 13.738], [9.883, 0.018, 14.486], [2.391, 0.344, 13.572], [2.367, 1.09, 11.076]]}, "notes_on_the_results": {"known_limit": "Where our DFT code holds a lanthanide's 4f shell in the core, it uses pslibrary's PAW files with an added f projector. That projector was set by agreement with VASP, so a repeat in VASP isn't wholly independent. "}, "run_times": ["melt and quench of 2 cells with the learned potential PET-MAD, 64 runs (167 atoms): 2,367 to 5,759 s each on 4 vCPUs (AMD EPYC, Intel Xeon).", "r²SCAN relaxation in our DFT code, 127 runs (167 atoms): 127 to 958 s each on 16 vCPUs (AMD EPYC, Intel Xeon).", "HSE06 single point in our DFT code, 4 runs (167 atoms): 510 to 1,216 s each on 16 vCPUs (AMD EPYC, Intel Xeon)."]}